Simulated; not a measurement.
{"formula": "Cs2GeI2Br2", "space_group": "I4/mmm", "property": "refractive index and optical absorption", "method": {"name": "r²SCAN+rVV10 by independent particles, moved to HSE06's gap, without excitons, local fields, phonons or spin–orbit coupling", "program": "dft", "known_error": "In our tests on 54 crystals with direct gaps over 1.2 eV, it missed the refractive index measured below the gap by 3% on average, while Abbe numbers were about a quarter too high, and absorption near the edge was often only half the measured."}, "notes": ["If p, d or f levels of I form a band edge, spin–orbit coupling mixes them, which can shrink the spread between polarisations.", "The onsets share the error of HSE06's gap. In our tests on 31 oxides and halides of Zn, Cd, Ga, In, Ge, Sn or Sb, HSE06's gap was nearly always narrower than the measured one, by 0.55 eV on average.", "If this is a halide perovskite, its gap with the coupling is far too narrow: in our tests by 0.5 eV with germanium, and in static cubic cells by 1.1 to 2.1 with tin and 1.5 with lead.", "Coordinates of k are in the reciprocal axes of the conventional cell.", "The remaining notes are on the crystal's structure and ground state.", "With spin–orbit coupling a gap in r²SCAN+rVV10 is usually too narrow, so it needn't be nearer the real one than the gap without."], "caution": "Some of these results are doubtful; see the notes after them.", "structure": {"cell": {"a": 5.804, "c": 17.947}, "sites": [["Cs", "4e", 0, 0, 0.3535], ["Ge", "2a", 0, 0, 0], ["I", "4c", 0, 0.5, 0], ["Br", "4e", 0, 0, 0.1568]], "relaxed_in": "r²SCAN+rVV10", "starting_structure": "a calculated one from the Open Quantum Materials Database"}, "values": {"refractive_index_at_long_wavelengths": 2.42, "electronic_permittivity": 5.85, "refractive_index_at_589_nm": 2.66, "refractive_index_at_589_nm_by_polarisation": {"across c": 2.95, "along c": 2.06}, "birefringence_at_long_wavelengths": 0.645, "birefringence_at_589_nm": 0.887, "abbe_number": null, "onset_of_direct_absorption_at_1_per_μm_eV": 1.31, "onset_above_band_gap_eV": 0.0, "onset_of_direct_absorption_at_10_per_μm_eV": 1.64, "direct_absorption_at_589_nm_per_μm": 15, "efficiency_of_an_ideal_solar_cell_0.5_μm_thick_by_direct_absorption_percent": 33.2}, "ground_state": {"method": "r²SCAN+rVV10", "program": "dft", "energy_above_hull_meV_per_atom": 54, "magnetic_order": "none"}, "notes_on_the_results": {"notes": ["Every transition is moved up by 0.32 eV, which makes the least direct gap 1.31 eV, as in HSE06. That is also its band gap.", "The transition across r²SCAN+rVV10's least direct gap, at the zone-boundary point k = (0.5, 0.5, 0), is allowed: its Kane energy 2|p|²/m is 4.71 eV, as a mean over polarisations (7.1 across c and 0.00 along c). Another strong transition lies only 0.04 eV higher, and isn't counted.", "Some polarisation reaches 1 per μm at 1.31 eV, and at 3.04 eV all of them do, a spread of 1.73 eV. By axis, it is first reached at 1.31 eV across c and 3.04 eV along c.", "Up to 8 eV, the mean ε₂, smoothed by 0.1 eV, has peaks of 7.7 at 2.5 eV, 2.7 at 4.0 eV, 4.7 at 5.5 eV and 4.1 at 7.5 eV.", "Light of 589 nm lies above the direct gap, so the index there is the real part of a complex one, which we haven't tested and which can change fast with the wavelength. The mean index doesn't rise from 656 nm to 486, where it is 2.61 and 2.10, so it has no Abbe number.", "Sunlight (AM1.5G) offers 35.6 mA/cm² above the band gap of 1.31 eV, of which a film 500 nm thick on a mirror, with no reflection at its front, absorbs 35.6. With only the radiative loss of a perfect absorber with that gap, a film's efficiency would be 33.2%.", "Spin–orbit coupling, which is left out, narrows the least direct gap by 0.14 eV, and may move the onsets by as much.", "The remaining notes are on the crystal's structure and ground state.", "The crystal lies 54 meV per atom above another structure of this formula, one from our own calculations in space group I4/mmm too but with its atoms arranged differently.", "At its size, the gap in r²SCAN+rVV10 is typically 20 to 40% too narrow, by our tests, and can be under half the real one."]}, "run_times": {"this_property": ["HSE06 single point with band energies (7 atoms, 75 k-points, bands at 3 k-points): 30 s on 16 vCPUs (Intel Xeon).", "r²SCAN+rVV10 single point with independent-particle optics (7 atoms, 75 k-points, 91 bands, k·p interpolation between the k-points): 49 s on 4 vCPUs (Intel Xeon).", "r²SCAN+rVV10 single point with independent-particle optics (7 atoms, 75 k-points, 1 k-point for the optics, 14 empty bands): 34 s on 4 vCPUs (Intel Xeon).", "Together these used 14 vCPU-minutes."]}}